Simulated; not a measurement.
{"formula": "Hf2AuAl3", "space_group": "Fmmm", "property": "orbital make-up of the electronic states", "method": {"name": "r²SCAN, with Löwdin's projections of the states", "program": "our DFT code", "known_error": "In our tests on 61 crystals, our DFT code and VASP agreed within 0.05 eV on a centre and 1 point on a share nine times in ten, but another choice of orbitals often changes a share by 10 to 60% of itself, and typically moves a centre by 0.1 eV, or by 0.3 for an early metal's d and 0.7 for a metal's p."}, "notes": ["Our DFT code projects the states on free atoms' orbitals, made orthogonal by Löwdin's method, and our own script averages over energy, so counts and shares are approximate.", "A shell's centre is the mean energy of the middle 80% of its filled states, over all its element's atoms, and its marks are the means around their 10% and 90% points. Its count includes its share of the bonds, so a formally empty shell has one too.", "Energies are from the Fermi level, and states are counted down to −12 eV, or −17 for Hf 5d and Al 3p. A shell may have gaps between its marks, so its centre is a mean and needn't be a level. Weight in a distant band can pull a mark far out, and the centre too.", "Densities of states are of both spins, and are converged to about 5%, except beside narrow peaks and in dips. Those at the Fermi level are averaged over about 0.1 eV, so beside a steep edge they take in its tail.", "The rest of the states lies in shells that aren't named, such as most elements' outer s, or in no orbital, as between the atoms. Most metals' empty p shells aren't projected on, so their neighbours' counts and shares take in part of that weight.", "These states are calculated without spin–orbit coupling, which would split Au 5d and Hf 5d."], "structure": {"cell": {"a": 6.182, "b": 8.885, "c": 15.466}, "sites": [["Hf", "8f", 0.25, 0.25, 0.25], ["Hf", "8g", 0.2461, 0, 0], ["Au", "8i", 0, 0, 0.3332], ["Al", "8i", 0, 0, 0.1677], ["Al", "16m", 0, 0.2473, 0.4163]], "relaxed_in": "r²SCAN", "starting_structure": "a calculated one from the Alexandria database"}, "values": {"filled_shells": {"Hf 5d": {"electrons_per_atom": 3.2, "centre_eV": -2.47, "lower_mark_eV": -6.5, "upper_mark_eV": -0.5}, "Au 5d": {"electrons_per_atom": 9.5, "centre_eV": -5.87, "lower_mark_eV": -6.9, "upper_mark_eV": -4.1}, "Al 3p": {"electrons_per_atom": 2.3, "centre_eV": -3.66, "lower_mark_eV": -7.5, "upper_mark_eV": -1.1}}, "states_at_the_fermi_level_per_eV_per_atom": 0.28, "mean_states_per_eV_per_atom_in_ranges_from_the_fermi_level": {"−1.5 to 0 eV": 0.48, "−0.3 to 0 eV": 0.28, "0 to 0.3 eV": 0.31, "0 to 1.5 eV": 0.52}, "shares_at_the_fermi_level_percent": {"Hf 5d": 70, "Al 3p": 16, "Au 5d": 5, "the rest": 9}, "states_at_the_fermi_level_per_eV_per_atom_of_its_element": {"Hf 5d": 0.58, "Au 5d": 0.085, "Al 3p": 0.09}}, "ground_state": {"method": "r²SCAN", "program": "our DFT code", "energy_above_hull_meV_per_atom": 71, "magnetic_order": "none"}, "notes_on_the_results": {"notes": ["Within 1.5 eV of the Fermi level the density of states, per eV and atom and averaged over about 0.1 eV, is highest (0.76) at +1.30 eV. Within 1.5 eV of the Fermi level it is lowest (0.27) at −0.10 eV.", "The remaining notes are on the crystal's structure and ground state.", "The crystal lies 71 meV per atom above another structure of this formula, one from the Materials Project in space group R-3m."]}, "run_times": {"this_property": ["Our DFT code, r²SCAN single point with density of states (12 atoms, 8×8×8 k-mesh, 14×14×14 k-mesh for the density of states): 74 s on 16 vCPUs (Intel Xeon)."]}}